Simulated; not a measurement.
{"formula": "Ca2FeTa2O8", "space_group": "C2/c", "property": "electric field gradients and quadrupole couplings", "method": {"name": "r²SCAN+U (U = 2.5 eV on Fe)", "program": "dft", "known_error": "In our tests on 74 crystals, none a known magnet or with a U, 83 quadrupole couplings lay typically 10% from the measured ones, but small ones can be far off, and in four salts with nearly degenerate d orbitals Fe's Mössbauer splittings were mostly 1.6 to 3 times too large."}, "notes": ["The gradients are for atoms at rest. Vzz is the tensor's principal value of largest size. A coupling is the size of eQVzz/h, for the isotope's tabulated quadrupole moment Q (Stone, IAEA, INDC(NDS)-0833, 2021). A site's number counts its element's sites in the structure's order.", "Spin–orbit coupling is left out, which can move the gradients at and beside Ta. In our tests it moved some heavy elements' by next to nothing, and Bi's in Bi₂Se₃ by over half.", "The gradients are those of the magnetic state, whose order, uneven filling of the orbitals or slight distortion can give a site a gradient or an asymmetry that the structure's symmetry forbids. Where it makes a site's atoms differ, the largest is given. An NQR line leaves out the hyperfine field of that order, which would split it.", "The remaining notes are on the crystal's structure and ground state.", "In our tests on oxides, the gap in r²SCAN with a U missed measured ones by 0.5 eV on average, and was about as often too wide as too narrow.", "r²SCAN+U can choose the wrong magnetic order, or give one to a crystal that really has none."], "caution": "Some of these results are doubtful; see the notes after them.", "structure": {"cell": {"a": 18.785, "b": 6.399, "c": 5.393, "beta": 92.19}, "sites": [["Ca", "8f", 0.2086, 0.1717, 0.2443], ["Fe", "4e", 0, 0.1407, 0.25], ["Ta", "8f", 0.1126, 0.3538, 0.7467], ["O", "8f", 0.0576, 0.1523, 0.5754], ["O", "8f", 0.0707, 0.3801, 0.0783], ["O", "8f", 0.1827, 0.439, 0.4894], ["O", "8f", 0.1852, 0.1565, 0.8376]], "relaxed_in": "r²SCAN+U (U = 2.5 eV on Fe)", "starting_structure": "a calculated one from the Materials Project"}, "values": {"sites": {"Ca": {"Vzz_1e21_V_per_m2": 4.19, "asymmetry": 0.87, "isotope": "43Ca", "quadrupole_coupling_size_MHz": 4.13, "highest_NQR_line_MHz": 0.813}, "Fe": {"Vzz_1e21_V_per_m2": 12.3, "asymmetry": 0.18}, "Ta": {"Vzz_1e21_V_per_m2": 8.41, "asymmetry": 0.14, "isotope": "181Ta", "quadrupole_coupling_size_MHz": 645, "highest_NQR_line_MHz": 138}, "O1": {"Vzz_1e21_V_per_m2": -2.27, "asymmetry": 0.53, "Vzz_axis": "at 77° to its shortest bond (to Ta)", "isotope": "17O", "quadrupole_coupling_size_MHz": 1.41, "highest_NQR_line_MHz": 0.402}, "O2": {"Vzz_1e21_V_per_m2": 2.03, "asymmetry": 0.99, "isotope": "17O", "quadrupole_coupling_size_MHz": 1.25, "highest_NQR_line_MHz": 0.333}, "O3": {"Vzz_1e21_V_per_m2": -2.71, "asymmetry": 0.41, "Vzz_axis": "at 86° to its shortest bond (to Ta)", "isotope": "17O", "quadrupole_coupling_size_MHz": 1.67, "highest_NQR_line_MHz": 0.487}, "O4": {"Vzz_1e21_V_per_m2": -1.51, "asymmetry": 0.91, "Vzz_axis": "at 84° to its shortest bond (to Ta)", "isotope": "17O", "quadrupole_coupling_size_MHz": 0.934, "highest_NQR_line_MHz": 0.251}}}, "ground_state": {"method": "r²SCAN+U", "program": "dft", "energy_above_hull_meV_per_atom": 95, "magnetic_order": "ferromagnetic", "kind_of_order_is_decided_in_this_method": false}, "notes_on_the_results": {"notes": ["By Löwdin's projections, O1's p orbital along the axis of Vzz holds 1.71 electrons, and the two across it 1.67 each on average; O2's p orbital along the axis of Vzz holds 1.66 electrons, and the two across it 1.68 each on average; O3's p orbital along the axis of Vzz holds 1.71 electrons, and the two across it 1.66 each on average. These counts move charge from anions to cations, so they compare only between sites with like neighbours, and to about 0.03 electron. In our tests an imbalance of under 0.2 electron followed the gradient poorly.", "Where the asymmetry is near 1, Vzz's sign and axis say little.", "The remaining notes are on the crystal's structure and ground state.", "The lowest calculated mixture of competing phases rests on the fitted energy of Fe, with which that metal's compounds are usually off by 0.1 eV for each of its atoms, and seldom by over 0.3. Alloys and other metal-rich compounds of Fe are left out in r²SCAN+U, and one of them might lower the mixture.", "The magnetic order is undecided, since the lowest states are too close to rank with confidence.", "The gap depends on the order: in r²SCAN+U and on the same k-points, another state, with opposed spins and no net moment, has a gap that is 0.10 eV wider.", "The electrons with a U may settle in several states, and this is the lowest that a search found in this cell."]}, "run_times": {"this_property": ["r²SCAN+U single point with electric field gradients (26 atoms, 120 k-points, spin-polarised): 43 s on 16 vCPUs (AMD EPYC).", "r²SCAN+U single point (26 atoms, 120 k-points, spin-polarised): 52 s on 16 vCPUs (AMD EPYC).", "Together these used 25 vCPU-minutes."]}}